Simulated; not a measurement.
{"material": "amorphous Hf₅₄Al₄₆ oxide", "family": "amorphous high-κ oxides", "design": {"base": "Hf", "second": "Al", "second_percent": 46, "third": null, "third_percent": 0, "fourth": null, "fourth_percent": 0, "nitrogen": 0}, "nominal_atomic_percent": {"Al": 16.61, "Hf": 19.49, "O": 63.9}, "method": "One cell of this glass, which learned potentials quenched from the melt and DFT then relaxed. One cell's values scatter about the glass's. Springs kept the hot anions from pairing. So fast a quench leaves more disorder than a real glass has, and the composition may really crystallise or unmix. VASP then calculated the cells in r²SCAN+rVV10 at one k-point, without spin. A cell counts as relaxed if no force is over 0.15 eV/Å. A learned potential proposes how the ions follow a strain or a field, and directions in which it slides are pinned. That can leave one cell's modulus a fifth too high. The moduli are Voigt's averages, an upper bound. Neighbours are counted within 1.32 times the cation's usual distance to its three nearest anions, and their means are over the cations. The mean bond length averages each kind of bond's median. The formation energy is from the elements' crystals and molecules, whose runs had their own cutoff and k-meshes, with no correction. The electrons' responses are plain r²SCAN's. The spectrum is of independent electrons on a finer mesh, with the empty bands raised by HSE06's shift. Tauc's line is fitted where α is 30,000 to 200,000 per cm, and no gap is given where it ends well below the cells' lowest transitions. The index is at 633 nm, from ε∞ in a finite field, with that spectrum's dispersion.", "check_against_measurements": {"summary": "Against measurements on dense films and bulk glasses of oxides and oxynitrides, this method's mean error, and its root-mean-square error in a change, were: density 1% low and 5% (45 cases); Young's modulus 18% low and 21% (29 cases); index 1% high and 3% (34 cases); dielectric constant κ 3% low and 37% (76 cases); Tauc gap 13% low and 23% (31 cases, and 1 with no value). Over amorphous materials of all sorts, they were 1% high and 2% for 50 bond lengths, and 1% high and 13% for 53 coordination numbers. No formation energy or thermal conductivity was compared.", "properties": {"density": {"bar": "met", "least_change_taken_as_resolved": "12%"}, "Young's modulus": {"bar": "missed, with an error in a change of 21% (23% among films), against a bar of 11% and 64% for predicting no change", "least_change_taken_as_resolved": "26%"}, "refractive index": {"bar": "missed, with an error in a change of 4.1% among films, against a bar of 3.5% and 19% for predicting no change", "least_change_taken_as_resolved": "7%"}, "dielectric constant κ": {"bar": "missed, with an error in a change of 37% (45% among films), against a bar of 15% and 90% for predicting no change", "least_change_taken_as_resolved": "57%"}, "Tauc gap": {"bar": "missed, with an error in a change of 23%, against a bar of 9% and 39% for predicting no change", "least_change_taken_as_resolved": "26%"}, "mean bond length": {"bar": "missed, with an error in a change of 2.7% among films, against a bar of 2% and 22% for predicting no change", "least_change_taken_as_resolved": "4%"}, "mean coordination number": {"bar": "missed, with an error in a change of 13% (15% among films), against a bar of 10% and 69% for predicting no change", "least_change_taken_as_resolved": "17%"}}}, "atoms_in_the_cell": {"Al": 16, "Hf": 19, "O": 62}, "density_g_per_cm3": 7.012, "youngs_modulus_gpa": 146.497, "mean_coordination": 5.6, "mean_bond_length_angstrom": 1.997, "formation_energy_ev_per_atom": -3.511, "static_dielectric_constant": 14.69, "refractive_index": 1.919, "tauc_gap_ev": 5.912, "bulk_modulus_gpa": 119.013, "shear_modulus_gpa": 56.569, "electronic_dielectric_constant": 3.597, "hse06_gap_between_levels_at_gamma_ev": 5.693, "failures": [], "structure_from_the_learned_potential": {"cubic_cell_side_angstrom": 10.458, "positions_angstrom": {"Al": [[3.73, 2.635, 0.088], [5.76, 8.281, 4.601], [8.158, 1.124, 8.937], [5.05, 0.406, 1.884], [3.491, 7.936, 3.339], [0.743, 8.332, 3.249], [3.279, 3.04, 2.717], [7.942, 5.553, 1.764], [9.157, 4.152, 9.716], [8.361, 6.233, 7.903], [7.419, 3.76, 7.032], [2.492, 8.119, 7.551], [5.076, 5.834, 6.379], [0.37, 0.51, 4.939], [8.486, 9.391, 3.385], [1.893, 2.69, 5.364]], "Hf": [[8.465, 6.808, 4.944], [4.075, 0.363, 5.706], [5.584, 5.339, 9.408], [4.84, 5.513, 2.167], [7.543, 0.643, 5.983], [7.175, 8.891, 0.349], [1.892, 5.655, 5.038], [5.984, 8.456, 7.691], [3.687, 10.303, 9.173], [1.398, 5.09, 8.281], [9.964, 6.983, 0.185], [4.134, 2.965, 7.731], [0.694, 1.704, 9.916], [9.336, 3.808, 4.352], [2.696, 7.373, 0.57], [9.753, 9.289, 7.758], [8.428, 1.307, 1.481], [1.95, 0.378, 1.821], [6.491, 2.676, 3.708]], "O": [[6.363, 1.57, 2.088], [5.689, 4.275, 7.002], [2.015, 0.807, 5.512], [4.957, 3.857, 3.454], [1.781, 6.611, 6.947], [0.727, 7.812, 1.564], [4.318, 0.908, 0.354], [3.683, 1.211, 2.914], [7.574, 2.07, 7.568], [7.089, 7.098, 8.906], [9.331, 8.528, 9.612], [3.872, 3.928, 1.286], [7.353, 8.25, 3.964], [1.424, 6.199, 10.077], [9.681, 8.21, 4.028], [3.306, 4.677, 8.5], [2.991, 6.37, 2.345], [0.341, 3.564, 9.16], [7.433, 0.4, 10.345], [10.272, 5.6, 4.498], [1.963, 7.627, 4.271], [4.623, 0.95, 7.667], [9.322, 5.032, 0.798], [0.133, 2.293, 4.775], [5.11, 7.127, 3.366], [8.441, 3.02, 2.743], [3.908, 9.125, 7.102], [1.392, 4.092, 6.42], [2.184, 2.313, 1.188], [2.165, 3.75, 3.902], [9.81, 5.849, 8.806], [8.583, 9.73, 1.705], [6.303, 6.992, 5.838], [9.919, 0.707, 8.701], [4.225, 9.23, 4.369], [0.006, 1.15, 1.297], [3.607, 2.534, 5.876], [9.537, 10.436, 6.002], [0.796, 10.128, 3.405], [2.737, 2.055, 9.06], [7.648, 4.575, 8.722], [4.509, 6.453, 0.251], [8.153, 7.229, 1.223], [8.178, 0.564, 3.954], [8.854, 7.628, 6.824], [8.365, 5.163, 6.377], [7.776, 2.976, 5.339], [8.754, 2.459, 10.188], [5.147, 3.306, 9.535], [6.164, 9.568, 5.921], [1.172, 9.21, 7.379], [2.896, 8.368, 9.281], [6.465, 5.075, 0.967], [7.842, 5.373, 3.534], [5.846, 9.331, 1.706], [4.837, 6.684, 7.911], [3.017, 9.016, 1.927], [3.794, 5.708, 5.289], [5.462, 9.242, 9.435], [1.846, 0.0, 10.295], [5.771, 1.37, 5.013], [7.681, 10.018, 7.841]]}}, "structure_relaxed_by_dft": {"cubic_cell_side_angstrom": 10.447, "positions_angstrom": {"Al": [[3.726, 2.637, 0.076], [5.757, 8.28, 4.59], [8.143, 1.123, 8.934], [5.038, 0.405, 1.882], [3.491, 7.923, 3.34], [0.747, 8.331, 3.245], [3.267, 3.041, 2.704], [7.933, 5.533, 1.762], [9.154, 4.145, 9.7], [8.35, 6.221, 7.889], [7.408, 3.751, 7.024], [2.505, 8.107, 7.549], [5.07, 5.83, 6.367], [0.372, 0.511, 4.942], [8.482, 9.384, 3.378], [1.886, 2.69, 5.363]], "Hf": [[8.46, 6.813, 4.937], [4.076, 0.376, 5.687], [5.555, 5.329, 9.394], [4.842, 5.505, 2.174], [7.539, 0.654, 5.974], [7.165, 8.88, 0.346], [1.891, 5.651, 5.019], [5.98, 8.448, 7.668], [3.688, 10.291, 9.158], [1.4, 5.093, 8.284], [9.948, 6.972, 0.19], [4.128, 2.961, 7.713], [0.692, 1.707, 9.911], [9.325, 3.814, 4.363], [2.693, 7.363, 0.579], [9.74, 9.284, 7.76], [8.42, 1.302, 1.487], [1.945, 0.379, 1.811], [6.492, 2.675, 3.697]], "O": [[6.356, 1.561, 2.086], [5.682, 4.276, 6.997], [2.01, 0.809, 5.531], [4.941, 3.838, 3.445], [1.788, 6.604, 6.944], [0.724, 7.808, 1.562], [4.3, 0.905, 0.357], [3.671, 1.213, 2.912], [7.562, 2.072, 7.566], [7.069, 7.071, 8.884], [9.299, 8.515, 9.606], [3.872, 3.93, 1.272], [7.35, 8.247, 3.959], [1.422, 6.196, 10.067], [9.676, 8.202, 4.021], [3.313, 4.668, 8.525], [2.983, 6.353, 2.36], [0.338, 3.558, 9.129], [7.423, 0.4, 10.342], [10.263, 5.605, 4.494], [1.963, 7.624, 4.272], [4.615, 0.951, 7.646], [9.319, 5.022, 0.796], [0.129, 2.29, 4.775], [5.112, 7.122, 3.364], [8.437, 3.018, 2.749], [3.917, 9.111, 7.092], [1.398, 4.084, 6.425], [2.18, 2.315, 1.169], [2.153, 3.749, 3.896], [9.799, 5.845, 8.8], [8.58, 9.718, 1.698], [6.295, 6.993, 5.839], [9.899, 0.703, 8.694], [4.22, 9.221, 4.368], [0.011, 1.15, 1.3], [3.609, 2.54, 5.852], [9.522, 10.417, 5.993], [0.802, 10.123, 3.409], [2.731, 2.047, 9.039], [7.649, 4.566, 8.702], [4.496, 6.441, 0.26], [8.141, 7.213, 1.227], [8.17, 0.572, 3.938], [8.838, 7.62, 6.822], [8.365, 5.144, 6.357], [7.766, 2.958, 5.34], [8.752, 2.457, 10.184], [5.153, 3.281, 9.515], [6.164, 9.559, 5.906], [1.181, 9.199, 7.406], [2.907, 8.358, 9.28], [6.456, 5.067, 0.961], [7.823, 5.358, 3.537], [5.84, 9.324, 1.712], [4.811, 6.676, 7.897], [3.014, 9.006, 1.931], [3.798, 5.7, 5.268], [5.467, 9.24, 9.42], [1.839, 10.445, 10.28], [5.767, 1.371, 5.004], [7.67, 10.019, 7.834]]}}, "run_times": ["melt and quench on the learned potential PET-MAD-S 1.6 (with VASP's single points, to correct its pressure), 5 runs (97 atoms): 5,358 to 7,138 s each on 4 vCPUs (AMD EPYC, Intel Xeon).", "r²SCAN+rVV10 relaxation in VASP, 6 runs (97 atoms): 229 to 398 s each on 16 vCPUs (AMD EPYC, Intel Xeon).", "r²SCAN response to a field in VASP, 4 runs (97 atoms): 876 to 1,754 s each on 16 vCPUs (AMD EPYC, Intel Xeon).", "r²SCAN+rVV10 force constants in VASP, 4 runs (97 atoms): 421 to 874 s each on 16 vCPUs (AMD EPYC, Intel Xeon).", "r²SCAN+rVV10 elastic constants in VASP, 6 runs (97 atoms): 672 to 1,707 s each on 16 vCPUs (AMD EPYC, Intel Xeon).", "HSE06 levels in VASP, 4 runs (97 atoms): 92 to 230 s each on 16 vCPUs (AMD EPYC, Intel Xeon).", "r²SCAN optical spectrum in VASP, 4 runs (97 atoms): 379 to 540 s each on 16 vCPUs (AMD EPYC, Intel Xeon).", "melt and quench on the learned potential PET-MAD-S 1.6 (97 atoms): 4,944 s on 4 vCPUs (AMD EPYC)."]}